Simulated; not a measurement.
{"series": "Core levels of the products of the adsorption of WOCl4 on the metals, nitrides and oxides that meet in selective deposition", "what_changes": "the surface", "about": "These values are gathered from the members' own records, and the series may have further members that aren't given here. A pair of members is compared in the methods that have both. The methods disagree on it if two put it in opposite orders, each by more than any stated margin, and it's otherwise too close to tell if one is within that margin. Signs are counted likewise. A percentage is null where the mean size is within the margin. Agreement between methods doesn't show that they're right.", "quantities": [{"quantity": "W 4f7/2 binding energy from the Fermi level, in eV", "methods_and_checks": ["Plane-wave PAW DFT in VASP 6.6.1, as the difference of total energies with and without a core hole, corrected on a surface for the hole's periodic images. Each functional takes the same structure, which r²SCAN+rVV10 in our DFT code relaxed, mostly from a learned potential's proposal. Each element's binding energies are tied to one measured line, so the functionals' agreement on their size shows little, and it's their changes between members that test them. The runs have a frozen core, and on our test molecules r²SCAN's 2p shifts of Al, Si, P and S were on average 6 to 7% larger than all-electron PySCF's, by up to 0.6 eV, and some metals' were off by as large a share or more. A small shift whose initial- and final-state parts nearly cancel can be off by a larger one. A member with unlike atoms of an element gives the sort that its note names. Unless the quantity names an element, that atom can be of another element from one member to the next, as the one that binds comes first. Outside metals each face has its own zero, its vacuum level, so a change of binding energy between faces includes that of their potentials, and spectra wouldn't show it as it stands. Members can differ in their site and coverage, and their own records have the known errors."], "members": [{"member": "bare Co(0001)", "note": "4f7/2 of W in Cl3OW, bonded to O and 3 Cl, and to 3 Co of the surface; its sort is unchecked against measurements", "r²SCAN": 32.55, "RPBE": 32.57, "PBEsol": 32.58}, {"member": "bare Ru(0001)", "note": "4f7/2 of W in Cl3OW, bonded to O and 3 Cl, and to 2 Ru of the surface; its sort is unchecked against measurements", "r²SCAN": 32.71, "RPBE": 32.59, "PBEsol": 32.57}, {"member": "Ru(0001), with a quarter layer of O in hcp hollows (2×2)", "note": "4f7/2 of W in Cl3OW, bonded to O and 3 Cl, and to O and Ru of the surface; its sort is unchecked against measurements", "r²SCAN": 32.77, "RPBE": 32.7, "PBEsol": 32.68}, {"member": "bare Mo(110)", "note": "4f7/2 of W in Cl3OW, bonded to O and 3 Cl, and to 2 Mo of the surface; its sort is unchecked against measurements", "r²SCAN": 32.06, "RPBE": 31.99, "PBEsol": 31.98}, {"member": "bare W(110)", "note": "4f7/2 of W in ClOW, bonded to O and Cl, and to 3 W of the surface; its sort is unchecked against measurements", "r²SCAN": 31.54, "RPBE": 31.49, "PBEsol": 31.5}], "agreement": {"margin": 0.1, "all methods": {"on_each_member's_sign": {"agree": 5, "disagree": 0}, "on_each_pair's_order": {"agree": 7, "disagree": 0, "too_close_to_tell": 3}}, "RPBE against r²SCAN": {"on_each_member's_sign": {"agree": 5, "disagree": 0}, "on_each_pair's_order": {"agree": 8, "disagree": 0, "too_close_to_tell": 2}, "mean_difference": -0.058, "mean_absolute_difference_as_percent_of_the_mean_size": 0.2, "mean_absolute_difference_in_changes_between_members_as_percent_of_their_mean_size": 9.6}, "PBEsol against r²SCAN": {"on_each_member's_sign": {"agree": 5, "disagree": 0}, "on_each_pair's_order": {"agree": 7, "disagree": 0, "too_close_to_tell": 3}, "mean_difference": -0.064, "mean_absolute_difference_as_percent_of_the_mean_size": 0.2, "mean_absolute_difference_in_changes_between_members_as_percent_of_their_mean_size": 12.5}}}, {"quantity": "shift from free WOCl4's W bonded to O and 4 Cl, in eV", "methods_and_checks": ["Plane-wave PAW DFT in VASP 6.6.1, as the difference of total energies with and without a core hole, corrected on a surface for the hole's periodic images. Each functional takes the same structure, which r²SCAN+rVV10 in our DFT code relaxed, mostly from a learned potential's proposal. Each element's binding energies are tied to one measured line, so the functionals' agreement on their size shows little, and it's their changes between members that test them. The runs have a frozen core, and on our test molecules r²SCAN's 2p shifts of Al, Si, P and S were on average 6 to 7% larger than all-electron PySCF's, by up to 0.6 eV, and some metals' were off by as large a share or more. A small shift whose initial- and final-state parts nearly cancel can be off by a larger one. A member with unlike atoms of an element gives the sort that its note names. Unless the quantity names an element, that atom can be of another element from one member to the next, as the one that binds comes first. Outside metals each face has its own zero, its vacuum level, so a change of binding energy between faces includes that of their potentials, and spectra wouldn't show it as it stands. Members can differ in their site and coverage, and their own records have the known errors."], "members": [{"member": "bare Co(0001)", "note": "4f7/2 of W in Cl3OW, bonded to O and 3 Cl, and to 3 Co of the surface; counted from free WOCl4's W bonded to O and 4 Cl; its sort is unchecked against measurements", "r²SCAN": -5.32, "RPBE": -5.06, "PBEsol": -4.73}, {"member": "bare Ru(0001)", "note": "4f7/2 of W in Cl3OW, bonded to O and 3 Cl, and to 2 Ru of the surface; counted from free WOCl4's W bonded to O and 4 Cl; its sort is unchecked against measurements", "r²SCAN": -5.13, "RPBE": -4.95, "PBEsol": -4.67}, {"member": "Ru(0001), with a quarter layer of O in hcp hollows (2×2)", "note": "4f7/2 of W in Cl3OW, bonded to O and 3 Cl, and to O and Ru of the surface; counted from free WOCl4's W bonded to O and 4 Cl; its sort is unchecked against measurements", "r²SCAN": -4.91, "RPBE": -4.69, "PBEsol": -4.43}, {"member": "bare Mo(110)", "note": "4f7/2 of W in Cl3OW, bonded to O and 3 Cl, and to 2 Mo of the surface; counted from free WOCl4's W bonded to O and 4 Cl; its sort is unchecked against measurements", "r²SCAN": -6.2, "RPBE": -5.98, "PBEsol": -5.69}, {"member": "bare W(110)", "note": "4f7/2 of W in ClOW, bonded to O and Cl, and to 3 W of the surface; counted from free WOCl4's W bonded to O and 4 Cl; its sort is unchecked against measurements", "r²SCAN": -6.43, "RPBE": -6.24, "PBEsol": -6.0}], "agreement": {"margin": 0.1, "all methods": {"on_each_member's_sign": {"agree": 5, "disagree": 0}, "on_each_pair's_order": {"agree": 9, "disagree": 0, "too_close_to_tell": 1}}, "RPBE against r²SCAN": {"on_each_member's_sign": {"agree": 5, "disagree": 0}, "on_each_pair's_order": {"agree": 10, "disagree": 0}, "mean_difference": 0.214, "mean_absolute_difference_as_percent_of_the_mean_size": 3.8, "mean_absolute_difference_in_changes_between_members_as_percent_of_their_mean_size": 4.6}, "PBEsol against r²SCAN": {"on_each_member's_sign": {"agree": 5, "disagree": 0}, "on_each_pair's_order": {"agree": 9, "disagree": 0, "too_close_to_tell": 1}, "mean_difference": 0.494, "mean_absolute_difference_as_percent_of_the_mean_size": 8.8, "mean_absolute_difference_in_changes_between_members_as_percent_of_their_mean_size": 9.0}}}, {"quantity": "Cl 2p3/2 binding energy from the Fermi level, in eV", "methods_and_checks": ["Plane-wave PAW DFT in VASP 6.6.1, as the difference of total energies with and without a core hole, corrected on a surface for the hole's periodic images. Each functional takes the same structure, which r²SCAN+rVV10 in our DFT code relaxed, mostly from a learned potential's proposal. Each element's binding energies are tied to one measured line, so the functionals' agreement on their size shows little, and it's their changes between members that test them. The runs have a frozen core, and on our test molecules r²SCAN's 2p shifts of Al, Si, P and S were on average 6 to 7% larger than all-electron PySCF's, by up to 0.6 eV, and some metals' were off by as large a share or more. A small shift whose initial- and final-state parts nearly cancel can be off by a larger one. A member with unlike atoms of an element gives the sort that its note names. Unless the quantity names an element, that atom can be of another element from one member to the next, as the one that binds comes first. Outside metals each face has its own zero, its vacuum level, so a change of binding energy between faces includes that of their potentials, and spectra wouldn't show it as it stands. Members can differ in their site and coverage, and their own records have the known errors."], "members": [{"member": "bare Co(0001)", "note": "2p3/2 of Cl, bonded to 3 Co of the surface; its sort is unchecked against measurements", "r²SCAN": 198.58, "RPBE": 198.65, "PBEsol": 198.68}, {"member": "bare Ru(0001)", "note": "2p3/2 of Cl, bonded to 3 Ru of the surface; its sort is unchecked against measurements", "r²SCAN": 198.86, "RPBE": 198.93, "PBEsol": 198.99}, {"member": "Ru(0001), with a quarter layer of O in hcp hollows (2×2)", "note": "2p3/2 of Cl, bonded to 3 Ru of the surface; its sort is unchecked against measurements", "r²SCAN": 198.41, "RPBE": 198.51, "PBEsol": 198.58}, {"member": "bare Mo(110)", "note": "2p3/2 of Cl, bonded to 3 Mo of the surface; its sort is unchecked against measurements", "r²SCAN": 199.36, "RPBE": 199.39, "PBEsol": 199.44}, {"member": "bare W(110)", "note": "2p3/2 of Cl, bonded to 3 W of the surface; its sort is unchecked against measurements", "r²SCAN": 199.53, "RPBE": 199.58, "PBEsol": 199.61}], "agreement": {"margin": 0.1, "all methods": {"on_each_member's_sign": {"agree": 5, "disagree": 0}, "on_each_pair's_order": {"agree": 9, "disagree": 0, "too_close_to_tell": 1}}, "RPBE against r²SCAN": {"on_each_member's_sign": {"agree": 5, "disagree": 0}, "on_each_pair's_order": {"agree": 10, "disagree": 0}, "mean_difference": 0.064, "mean_absolute_difference_as_percent_of_the_mean_size": 0.0, "mean_absolute_difference_in_changes_between_members_as_percent_of_their_mean_size": 5.3}, "PBEsol against r²SCAN": {"on_each_member's_sign": {"agree": 5, "disagree": 0}, "on_each_pair's_order": {"agree": 9, "disagree": 0, "too_close_to_tell": 1}, "mean_difference": 0.112, "mean_absolute_difference_as_percent_of_the_mean_size": 0.1, "mean_absolute_difference_in_changes_between_members_as_percent_of_their_mean_size": 7.6}}}, {"quantity": "shift from free WOCl4's Cl bonded to W, in eV", "methods_and_checks": ["Plane-wave PAW DFT in VASP 6.6.1, as the difference of total energies with and without a core hole, corrected on a surface for the hole's periodic images. Each functional takes the same structure, which r²SCAN+rVV10 in our DFT code relaxed, mostly from a learned potential's proposal. Each element's binding energies are tied to one measured line, so the functionals' agreement on their size shows little, and it's their changes between members that test them. The runs have a frozen core, and on our test molecules r²SCAN's 2p shifts of Al, Si, P and S were on average 6 to 7% larger than all-electron PySCF's, by up to 0.6 eV, and some metals' were off by as large a share or more. A small shift whose initial- and final-state parts nearly cancel can be off by a larger one. A member with unlike atoms of an element gives the sort that its note names. Unless the quantity names an element, that atom can be of another element from one member to the next, as the one that binds comes first. Outside metals each face has its own zero, its vacuum level, so a change of binding energy between faces includes that of their potentials, and spectra wouldn't show it as it stands. Members can differ in their site and coverage, and their own records have the known errors."], "members": [{"member": "bare Co(0001)", "note": "2p3/2 of Cl, bonded to 3 Co of the surface; counted from free WOCl4's Cl bonded to W; its sort is unchecked against measurements", "r²SCAN": -2.41, "RPBE": -2.47, "PBEsol": -2.23}, {"member": "bare Ru(0001)", "note": "2p3/2 of Cl, bonded to 3 Ru of the surface; counted from free WOCl4's Cl bonded to W; its sort is unchecked against measurements", "r²SCAN": -2.1, "RPBE": -2.11, "PBEsol": -1.85}, {"member": "Ru(0001), with a quarter layer of O in hcp hollows (2×2)", "note": "2p3/2 of Cl, bonded to 3 Ru of the surface; counted from free WOCl4's Cl bonded to W; its sort is unchecked against measurements", "r²SCAN": -2.38, "RPBE": -2.37, "PBEsol": -2.13}, {"member": "bare Mo(110)", "note": "2p3/2 of Cl, bonded to 3 Mo of the surface; counted from free WOCl4's Cl bonded to W; its sort is unchecked against measurements", "r²SCAN": -2.02, "RPBE": -2.06, "PBEsol": -1.84}, {"member": "bare W(110)", "note": "2p3/2 of Cl, bonded to 3 W of the surface; counted from free WOCl4's Cl bonded to W; its sort is unchecked against measurements", "r²SCAN": -1.56, "RPBE": -1.63, "PBEsol": -1.49}], "agreement": {"margin": 0.1, "all methods": {"on_each_member's_sign": {"agree": 5, "disagree": 0}, "on_each_pair's_order": {"agree": 8, "disagree": 0, "too_close_to_tell": 2}}, "RPBE against r²SCAN": {"on_each_member's_sign": {"agree": 5, "disagree": 0}, "on_each_pair's_order": {"agree": 8, "disagree": 0, "too_close_to_tell": 2}, "mean_difference": -0.034, "mean_absolute_difference_as_percent_of_the_mean_size": 1.8, "mean_absolute_difference_in_changes_between_members_as_percent_of_their_mean_size": 10.2}, "PBEsol against r²SCAN": {"on_each_member's_sign": {"agree": 5, "disagree": 0}, "on_each_pair's_order": {"agree": 8, "disagree": 0, "too_close_to_tell": 2}, "mean_difference": 0.186, "mean_absolute_difference_as_percent_of_the_mean_size": 8.9, "mean_absolute_difference_in_changes_between_members_as_percent_of_their_mean_size": 20.9}}}, {"quantity": "O 1s binding energy from the Fermi level, in eV", "methods_and_checks": ["Plane-wave PAW DFT in VASP 6.6.1, as the difference of total energies with and without a core hole, corrected on a surface for the hole's periodic images. Each functional takes the same structure, which r²SCAN+rVV10 in our DFT code relaxed, mostly from a learned potential's proposal. Each element's binding energies are tied to one measured line, so the functionals' agreement on their size shows little, and it's their changes between members that test them. The runs have a frozen core, and on our test molecules r²SCAN's 2p shifts of Al, Si, P and S were on average 6 to 7% larger than all-electron PySCF's, by up to 0.6 eV, and some metals' were off by as large a share or more. A small shift whose initial- and final-state parts nearly cancel can be off by a larger one. A member with unlike atoms of an element gives the sort that its note names. Unless the quantity names an element, that atom can be of another element from one member to the next, as the one that binds comes first. Outside metals each face has its own zero, its vacuum level, so a change of binding energy between faces includes that of their potentials, and spectra wouldn't show it as it stands. Members can differ in their site and coverage, and their own records have the known errors."], "members": [{"member": "bare Co(0001)", "note": "1s of O in Cl3OW, bonded to W, and to Co of the surface; its sort is unchecked against measurements", "r²SCAN": 530.18, "RPBE": 530.31, "PBEsol": 530.49}, {"member": "bare Ru(0001)", "note": "1s of O in Cl3OW, bonded to W, and to Ru of the surface; its sort is unchecked against measurements", "r²SCAN": 530.26, "RPBE": 530.32, "PBEsol": 530.49}, {"member": "Ru(0001), with a quarter layer of O in hcp hollows (2×2)", "note": "1s of O in Cl3OW, bonded to W; its sort is unchecked against measurements", "r²SCAN": 530.07, "RPBE": 530.11, "PBEsol": 530.24}, {"member": "bare Mo(110)", "note": "1s of O in Cl3OW, bonded to W, and to Mo of the surface; its sort is unchecked against measurements", "r²SCAN": 530.18, "RPBE": 530.24, "PBEsol": 530.42}, {"member": "bare W(110)", "note": "1s of O in ClOW, bonded to W, and to W of the surface; its sort is unchecked against measurements", "r²SCAN": 530.02, "RPBE": 530.1, "PBEsol": 530.28}], "agreement": {"margin": 0.1, "all methods": {"on_each_member's_sign": {"agree": 5, "disagree": 0}, "on_each_pair's_order": {"agree": 6, "disagree": 0, "too_close_to_tell": 4}}, "RPBE against r²SCAN": {"on_each_member's_sign": {"agree": 5, "disagree": 0}, "on_each_pair's_order": {"agree": 6, "disagree": 0, "too_close_to_tell": 4}, "mean_difference": 0.074, "mean_absolute_difference_as_percent_of_the_mean_size": 0.0, "mean_absolute_difference_in_changes_between_members_as_percent_of_their_mean_size": 33.9}, "PBEsol against r²SCAN": {"on_each_member's_sign": {"agree": 5, "disagree": 0}, "on_each_pair's_order": {"agree": 6, "disagree": 0, "too_close_to_tell": 4}, "mean_difference": 0.242, "mean_absolute_difference_as_percent_of_the_mean_size": 0.0, "mean_absolute_difference_in_changes_between_members_as_percent_of_their_mean_size": 52.5}}}, {"quantity": "shift from free WOCl4's O bonded to W, in eV", "methods_and_checks": ["Plane-wave PAW DFT in VASP 6.6.1, as the difference of total energies with and without a core hole, corrected on a surface for the hole's periodic images. Each functional takes the same structure, which r²SCAN+rVV10 in our DFT code relaxed, mostly from a learned potential's proposal. Each element's binding energies are tied to one measured line, so the functionals' agreement on their size shows little, and it's their changes between members that test them. The runs have a frozen core, and on our test molecules r²SCAN's 2p shifts of Al, Si, P and S were on average 6 to 7% larger than all-electron PySCF's, by up to 0.6 eV, and some metals' were off by as large a share or more. A small shift whose initial- and final-state parts nearly cancel can be off by a larger one. A member with unlike atoms of an element gives the sort that its note names. Unless the quantity names an element, that atom can be of another element from one member to the next, as the one that binds comes first. Outside metals each face has its own zero, its vacuum level, so a change of binding energy between faces includes that of their potentials, and spectra wouldn't show it as it stands. Members can differ in their site and coverage, and their own records have the known errors."], "members": [{"member": "bare Co(0001)", "note": "1s of O in Cl3OW, bonded to W, and to Co of the surface; counted from free WOCl4's O bonded to W; its sort is unchecked against measurements", "r²SCAN": -3.66, "RPBE": -3.57, "PBEsol": -3.28}, {"member": "bare Ru(0001)", "note": "1s of O in Cl3OW, bonded to W, and to Ru of the surface; counted from free WOCl4's O bonded to W; its sort is unchecked against measurements", "r²SCAN": -3.54, "RPBE": -3.48, "PBEsol": -3.2}, {"member": "Ru(0001), with a quarter layer of O in hcp hollows (2×2)", "note": "1s of O in Cl3OW, bonded to W; counted from free WOCl4's O bonded to W; its sort is unchecked against measurements", "r²SCAN": -3.57, "RPBE": -3.53, "PBEsol": -3.33}, {"member": "bare Mo(110)", "note": "1s of O in Cl3OW, bonded to W, and to Mo of the surface; counted from free WOCl4's O bonded to W; its sort is unchecked against measurements", "r²SCAN": -4.04, "RPBE": -3.97, "PBEsol": -3.71}, {"member": "bare W(110)", "note": "1s of O in ClOW, bonded to W, and to W of the surface; counted from free WOCl4's O bonded to W; its sort is unchecked against measurements", "r²SCAN": -3.91, "RPBE": -3.88, "PBEsol": -3.68}], "agreement": {"margin": 0.1, "all methods": {"on_each_member's_sign": {"agree": 5, "disagree": 0}, "on_each_pair's_order": {"agree": 6, "disagree": 0, "too_close_to_tell": 4}}, "RPBE against r²SCAN": {"on_each_member's_sign": {"agree": 5, "disagree": 0}, "on_each_pair's_order": {"agree": 6, "disagree": 0, "too_close_to_tell": 4}, "mean_difference": 0.058, "mean_absolute_difference_as_percent_of_the_mean_size": 1.5, "mean_absolute_difference_in_changes_between_members_as_percent_of_their_mean_size": 11.2}, "PBEsol against r²SCAN": {"on_each_member's_sign": {"agree": 5, "disagree": 0}, "on_each_pair's_order": {"agree": 6, "disagree": 0, "too_close_to_tell": 4}, "mean_difference": 0.304, "mean_absolute_difference_as_percent_of_the_mean_size": 8.1, "mean_absolute_difference_in_changes_between_members_as_percent_of_their_mean_size": 29.9}}}, {"quantity": "shift from the substrate's own line, of a surface atom that the species has changed, in eV", "methods_and_checks": ["Plane-wave PAW DFT in VASP 6.6.1, as the difference of total energies with and without a core hole, corrected on a surface for the hole's periodic images. Each functional takes the same structure, which r²SCAN+rVV10 in our DFT code relaxed, mostly from a learned potential's proposal. Each element's binding energies are tied to one measured line, so the functionals' agreement on their size shows little, and it's their changes between members that test them. The runs have a frozen core, and on our test molecules r²SCAN's 2p shifts of Al, Si, P and S were on average 6 to 7% larger than all-electron PySCF's, by up to 0.6 eV, and some metals' were off by as large a share or more. A small shift whose initial- and final-state parts nearly cancel can be off by a larger one. A member with unlike atoms of an element gives the sort that its note names. Unless the quantity names an element, that atom can be of another element from one member to the next, as the one that binds comes first. Outside metals each face has its own zero, its vacuum level, so a change of binding energy between faces includes that of their potentials, and spectra wouldn't show it as it stands. Members can differ in their site and coverage, and their own records have the known errors."], "members": [{"member": "bare Co(0001)", "note": "2p3/2 of surface Co bonded to 9 Co, and to O of the species; its own record has a doubt; its sort is unchecked against measurements", "r²SCAN": -0.06, "RPBE": -0.1, "PBEsol": -0.1}, {"member": "bare Ru(0001)", "note": "3d5/2 of surface Ru bonded to 9 Ru, and to O of the species; its sort is unchecked against measurements", "r²SCAN": -0.07, "RPBE": -0.07, "PBEsol": -0.05}, {"member": "Ru(0001), with a quarter layer of O in hcp hollows (2×2)", "note": "3d5/2 of surface Ru bonded to 9 Ru, and to Cl of the species; its sort is unchecked against measurements", "r²SCAN": -0.34, "RPBE": -0.31, "PBEsol": -0.28}, {"member": "bare Mo(110)", "note": "3d5/2 of surface Mo bonded to 10 Mo, and to O of the species; its sort is unchecked against measurements", "r²SCAN": 0.06, "RPBE": 0.03, "PBEsol": 0.02}, {"member": "bare W(110)", "note": "4f7/2 of surface W bonded to 10 W, and to O of the species; its sort is unchecked against measurements", "r²SCAN": 0.34, "RPBE": 0.3, "PBEsol": 0.3}], "agreement": {"margin": 0.1, "all methods": {"on_each_member's_sign": {"agree": 2, "disagree": 0, "too_close_to_tell": 3}, "on_each_pair's_order": {"agree": 8, "disagree": 0, "too_close_to_tell": 2}}, "RPBE against r²SCAN": {"on_each_member's_sign": {"agree": 2, "disagree": 0, "too_close_to_tell": 3}, "on_each_pair's_order": {"agree": 8, "disagree": 0, "too_close_to_tell": 2}, "mean_difference": -0.016, "mean_absolute_difference_as_percent_of_the_mean_size": 16.1, "mean_absolute_difference_in_changes_between_members_as_percent_of_their_mean_size": 12.1}, "PBEsol against r²SCAN": {"on_each_member's_sign": {"agree": 2, "disagree": 0, "too_close_to_tell": 3}, "on_each_pair's_order": {"agree": 8, "disagree": 0, "too_close_to_tell": 2}, "mean_difference": -0.008, "mean_absolute_difference_as_percent_of_the_mean_size": 23.0, "mean_absolute_difference_in_changes_between_members_as_percent_of_their_mean_size": 17.4}}}]}